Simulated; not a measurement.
{"formula": "Pd9AgAl2", "space_group": "P4/mmm", "property": "relaxed structure and formation energy", "method": {"name": "r²SCAN", "program": "dft", "known_error": "On alloys and other crystals with few anions or none in our tests, it missed measured formation enthalpies by 0.05 eV per atom and volumes by 1.5% on average. Its competing phases and elements may have used any of our builds. Put on one zero, their energies agreed within 0.13 meV per atom in nine of ten, but about one magnetic run in fifty ended in another state."}, "notes": ["A learned potential took the relaxation's first steps, and DFT finished it. No distortion of lower symmetry was looked for, except any that an order of spins or orbitals brings, so the crystal may be unstable against one.", "The hull is built from a list of measured and predicted phases of these elements, in the same method. Most of those were relaxed by a learned potential and then loosely by DFT, which in a few left the potential's cell as it was.", "In our tests the cohesive energies of 22 transition metals missed by 0.4 eV per atom on average, and a compound carries its elements' errors in proportion.", "The states at the Fermi level are averaged over about 0.1 eV.", "A label such as Pd1 counts that element's sites, in the structure's order.", "The formation energy is relative to fcc Pd (ferromagnetic in r²SCAN, unlike the real metal; the moments lower that metal by about 10 meV per Pd atom), fcc Ag and fcc Al.", "Our list of phases has no other structure of this formula, so none was compared."], "values": {"formation_energy_eV_per_atom": -0.414, "energy_above_hull_meV_per_atom": 47, "cohesive_energy_eV_per_atom": 4.33, "band_gap_eV": 0.0, "states_at_fermi_level_per_eV_per_atom": 0.8, "unenhanced_sommerfeld_coefficient_mJ_per_K2_per_mol_of_atoms": 1.89, "density_g_per_cm3": 10.45, "volume_Å3_per_atom": 14.82, "magnetic_order": "none", "dimensions_of_bonding": 3, "is_polar": false, "nearest_neighbours_Å": {"Pd–Al": 2.69, "Pd–Pd": 2.71, "Pd–Ag": 2.78}, "neighbours": {"Pd1": "4 Ag at 2.78 Å and 8 Pd at 2.82 Å [cuboctahedron]", "Pd2": "8 Pd (4 at 2.71 and 4 at 2.78 Å) and 4 Al at 2.73 Å [cuboctahedron]", "Pd3": "8 Pd at 2.71 Å and 4 Al at 2.78 Å [cuboctahedron]", "Pd4": "2 Al at 2.69 Å, 8 Pd (2 at 2.71, 4 at 2.78 and 2 at 2.82 Å) and 2 Ag at 2.82 Å [cuboctahedron]", "Ag": "12 Pd (4 at 2.78 and 8 at 2.82 Å) [cuboctahedron]", "Al": "12 Pd (4 at 2.69, 4 at 2.73 and 4 at 2.78 Å) [cuboctahedron]"}, "shortest_distances_of_other_pairs_Å": {"Al–Al": 3.79, "Ag–Al": 3.84, "Ag–Ag": 3.94}, "lowest_mixture_of_other_formulas": [{"formula": "Pd5Al", "space_group": "Pnma", "share_of_atoms": 0.722, "formation_energy_eV_per_atom": -0.463, "structure_is_from": "the Materials Project"}, {"formula": "Pd13Al5", "space_group": "C2/m", "share_of_atoms": 0.167, "formation_energy_eV_per_atom": -0.714, "structure_is_by_analogy": true}, {"formula": "PdAg3", "space_group": "P4/mmm", "share_of_atoms": 0.111, "formation_energy_eV_per_atom": -0.075, "structure_is_by_analogy": true}], "energy_above_that_mixture_meV_per_atom": 47}, "structure": {"cell": {"a": 3.936, "c": 11.482}, "sites": [["Pd", "1a", 0, 0, 0], ["Pd", "2e", 0, 0.5, 0.5], ["Pd", "2g", 0, 0, 0.3372], ["Pd", "4i", 0, 0.5, 0.1755], ["Ag", "1c", 0.5, 0.5, 0], ["Al", "2h", 0.5, 0.5, 0.3348]], "relaxed_in": "r²SCAN", "before_relaxation": {"source": "a calculated one from the Alexandria database", "space_group": "P4/mmm", "cell": {"a": 3.954, "c": 11.725}, "sites": [["Pd", "1a", 0, 0, 0], ["Pd", "2e", 0, 0.5, 0.5], ["Pd", "2g", 0, 0, 0.3374], ["Pd", "4i", 0, 0.5, 0.1755], ["Ag", "1c", 0.5, 0.5, 0], ["Al", "2h", 0.5, 0.5, 0.3343]]}}, "notes_on_the_results": {"notes": ["No lower state came from starting with parallel or opposed spins."]}, "run_times": {"relaxation_and_ground_state": ["The learned potential PET-MAD, first guess at the structure, which DFT may not use (12 atoms): 15 s on 4 vCPUs (AMD EPYC).", "r²SCAN single point, 11 runs (12 atoms): from 12 s (243 k-points, light settings) to 36 s (486 k-points) on 4 vCPUs (Intel Xeon), summing to 4.5 min.", "r²SCAN single point, 2 runs (12 atoms, 243 k-points, spin-polarised, light settings): 11 to 14 s each on 16 vCPUs (AMD EPYC).", "r²SCAN relaxation, 2 runs (12 atoms): 8 s (486 k-points, 6 steps) and 9 s (200 k-points, 5 steps) on 16 vCPUs (AMD EPYC).", "r²SCAN single point with band energies (12 atoms, 256 k-points, bands at 126 k-points): 9 s on 16 vCPUs (AMD EPYC).", "Together these used 33 vCPU-minutes."]}}